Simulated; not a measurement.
{"material": "amorphous Hf₅₉Zr₃₅Ba₆ oxide", "nominal_atomic_percent": {"Ba": 2.04, "Hf": 20.07, "O": 65.99, "Zr": 11.9}, "how_its_cells_were_made": "The learned potential PET-MAD-S 1.6 cooled 6 melts of about 100 atoms (starting temperature 4200 to 4500 K) at 92 to 290 K/ps, with its pressure corrected to DFT's, to 45% of their starting temperature, and then to 300 K in a few ps. VASP, in r²SCAN+rVV10 without spin, then relaxed each glass's atoms and volume at 0 K. Springs kept the hot anions from pairing. So fast a quench leaves more disorder than a real glass has, and the composition may really crystallise or unmix.", "cells": 6, "density": {"method": "The volume that VASP's r²SCAN+rVV10 gave after the learned potential's quench.", "known_error": "It was 4% from the measured density (root mean square) in 45 oxide glasses and dense films.", "g_per_cm3": 7.75}, "thermal_conductivity": {"method": "Calculated by the harmonic theory of Allen and Feldman, in r²SCAN+rVV10 without spin, by our plane-wave PAW DFT code. That relaxed each cell's atoms again at its volume, to 0.003 eV/Å, and found its force constants by perturbation theory, at 500 eV and Γ. They were interpolated to 4×4×4 wavevectors, with the long-ranged forces of the Born charges. A mode's diffusivity sums its couplings to the others by the heat flux, and we gave that sum's delta function a Gaussian's standard deviation of 1.1 meV, which is four spacings of the lower half of the modes. The modes have Bose–Einstein statistics, and the structure is frozen at every temperature. Anharmonicity, the long free paths of sound waves, any electrons' heat and a film's interfaces are left out.", "known_error": "It usually reads low, and it failed its check on films. For about 55 bulk oxide glasses at room temperature, it gave a median 0.8 of the measured value, and 0.65 to 1.1 for eight in ten. About a quarter of those were measured as diffusivities, which we multiplied by our own heat capacities. For 19 oxide and nitride films the median was 0.8 too, but that range was 0.5 to 1.6, and it predicted the changes between one laboratory's films no better than assuming none. In–Zn and In–Ga–Zn oxides read 0.45 to 0.75, and no oxide of Hf or Zr could be checked. Other temperatures are nearly unchecked, and the cold values can be much lower still, as Si₃N₄'s was at 100 K.", "numerical_tests": "In tests on three to fourteen oxide cells each, other k-points, a higher cutoff or HSE06 moved the value at 300 K by under 2%. Twice the atoms moved Al₂O₃'s by 2%, and SiO₂'s by −1 ± 8%. VASP's force constants, with our own sum, agreed within 3% in two cells.", "cautions": ["Some of these results are doubtful; see the notes after them."], "at_300_k_w_per_m_k": 0.826, "its_standard_error_over_the_cells": 0.005, "by_cell_at_300_k_w_per_m_k": {"1": 0.827, "2": 0.831, "3": 0.802, "4": 0.835, "5": 0.835, "6": 0.828}, "thermal_diffusivity_at_300_k_mm2_per_s": 0.335, "by_temperature_w_per_m_k": {"100 K": 0.404, "150 K": 0.562, "200 K": 0.68, "250 K": 0.766, "300 K": 0.826, "400 K": 0.901, "500 K": 0.943, "600 K": 0.967}, "notes_on_the_results": {"cautions": ["In cell 4, the Bragg reflections are near or over our limit for a glass, so there may be some crystalline order."]}}, "minimum_thermal_conductivity": {"method": "Cahill and Pohl's formula, for comparison, with the speeds of sound from Voigt's averages of VASP's r²SCAN+rVV10 elastic constants. For those a learned potential proposed how the ions follow a strain.", "known_error": "For about 75 oxides and nitrides, the value at 300 K was a median 1.0 times the measured one, and 0.7 to 1.6 for eight in ten. Such cells' Young's moduli average about a fifth under the measured ones, so the speeds are probably a tenth low.", "longitudinal_and_transverse_speeds_km_per_s": [4.97, 2.52], "at_300_k_w_per_m_k": 0.91, "at_high_temperature_w_per_m_k": 1.0}, "thermodynamics": {"method": "Our harmonic sums over the same r²SCAN+rVV10 modes of our DFT code, at constant volume.", "known_error": "They weren't checked against measurements. They leave out anharmonicity, expansion, the glass transition and the configurational entropy.", "heat_capacity_j_per_g_k": {"100 K": 0.133, "150 K": 0.199, "200 K": 0.251, "250 K": 0.29, "300 K": 0.318, "400 K": 0.353, "500 K": 0.373, "600 K": 0.385}, "vibrational_entropy_at_300_k_j_per_k_and_mole_of_atoms": 20.3, "zero_point_energy_mev_per_atom": 66.6}, "vibrations": {"method": "Our sums over the same harmonic r²SCAN+rVV10 modes and Allen–Feldman diffusivities of our DFT code, with the cells pooled. A participation ratio is 1 where all atoms share a mode's energy equally.", "known_error": "They weren't checked against measurements. In four cells of various glasses, VASP's wavenumbers agreed within about 5 cm⁻¹ (root mean square). So small a cell describes the lowest band poorly, and overstates a localised mode's participation ratio.", "columns": ["per cent of the modes", "their mean diffusivity in mm²/s", "per cent of the conductivity at 300 K", "their mean participation ratio at Γ", "per cent of the infrared intensity at Γ, by the Born charges of every cell"], "by_wavenumber_per_cm": {"0 to 50": [1.9, 0.777, 5.8, 0.15, 0.2], "50 to 100": [8.1, 0.468, 14.5, 0.22, 0.8], "100 to 150": [9.9, 0.39, 14.6, 0.27, 1.7], "150 to 200": [8.7, 0.346, 11.1, 0.34, 3.5], "200 to 250": [8.3, 0.284, 8.3, 0.36, 6.4], "250 to 300": [7.8, 0.268, 7.0, 0.38, 11.4], "300 to 350": [7.1, 0.292, 6.6, 0.38, 14.3], "350 to 400": [7.0, 0.318, 6.7, 0.36, 15.4], "400 to 450": [7.0, 0.316, 6.2, 0.34, 14.8], "450 to 500": [7.3, 0.306, 5.8, 0.34, 10.0], "500 to 550": [6.8, 0.294, 4.8, 0.33, 7.9], "550 to 600": [5.9, 0.266, 3.4, 0.29, 5.9], "600 to 650": [3.7, 0.228, 1.7, 0.26, 2.8], "650 to 700": [3.4, 0.26, 1.5, 0.29, 1.6], "700 to 750": [3.4, 0.237, 1.3, 0.23, 1.3], "750 to 800": [2.6, 0.159, 0.6, 0.16, 1.5], "800 to 850": [0.8, 0.086, 0.1, 0.07, 0.6], "850 to 900": [0.2, 0.029, 0.0, 0.03, 0.1]}}, "dielectric_response": {"method": "Perturbation theory in r²SCAN+rVV10 by our DFT code, on a shifted 2×2×2 mesh, with the ions' part from the harmonic modes at Γ. One soft mode can dominate that part in a cell, so these are medians over every cell.", "known_error": "These weren't themselves checked against measurements. In 356 oxide cells both constants were a median 2% above those of a method in VASP, whose static constant erred by about 25% against measured oxides. That one was 1.6 to 1.8 times too high for five of nine films with much La or Zr, and only 0.4 to 0.6 of the four highest measured constants, those of Nb₂O₅, SrTa₂O₆, LaLuO₃ and a bismuth borate.", "electronic_dielectric_constant": 4.35, "static_dielectric_constant": 21.4, "mean_born_charges_e": {"Ba": 2.9, "Hf": 4.96, "O": -2.52, "Zr": 5.06}}, "notes_on_the_results": {"remarks": ["1 of the 6 melts showed Bragg peaks at first, and ended amorphous only when cooled again, faster."]}, "run_times": ["r²SCAN+rVV10 relaxation, perturbation theory with a field and Allen–Feldman sums in our DFT code, 6 runs (100 atoms): 742 to 903 s each on 16 vCPUs (AMD EPYC)."]}